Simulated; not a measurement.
{"formula": "Sr2Rh2Zn3", "space_group": "C2/m", "property": "optical response and colour of a metal", "method": {"name": "r²SCAN", "program": "dft", "known_error": "In our tests on 21 metals, its reflectance near 633 nm missed the measured one by 4 percentage points in the median, but by 19 to 28 in copper, TiN and AuAl₂, and in an earlier test by 38 in VN."}, "notes": ["The spectrum is that of independent particles, without local fields or spin–orbit coupling. The free electrons' damping isn't calculated, but taken as 0.1 eV. The transitions between bands are smeared by 0.1 eV, and their lifetimes, which would smooth peaks and dips, are left out.", "A reflectance is a flat surface's at normal incidence, and the colour is that of its mirror reflection in daylight. They and ε are means over polarisations. The film is free-standing and has that mean ε, and the sunlight is AM1.5G. The sphere is far smaller than the wavelength, and a value for a range is a mean over photon energy.", "The lowest plasmon is taken as the first energy at which ε₁ rises through zero with an ε₂ under 2, or under 5 if that zero is sharp. The strongest peak of energy loss can lie far higher. Over 8 eV ε₁ often grazes zero, so the plasmon can be many eV wide, and another zero could have counted. Its energy hasn't been tested against measurement."], "structure": {"cell": {"a": 10.943, "b": 4.163, "c": 7.427, "beta": 119.15}, "sites": [["Sr", "4i", 0.3676, 0, 0.2312], ["Rh", "4i", 0.367, 0, 0.802], ["Zn", "2a", 0, 0, 0], ["Zn", "4i", 0.1661, 0, 0.4251]], "relaxed_in": "r²SCAN", "starting_structure": "a calculated one from the Alexandria database"}, "values": {"unscreened_plasma_energy_of_free_electrons_eV": 3.86, "least_unscreened_plasma_energy_over_polarisations_eV": 2.9, "polarisation_of_plasmon_and_onset": "in the direction in which the crystal conducts best", "lowest_plasmon_eV": 10.7, "interband_onset_eV": null, "reflectance_percent": {"450 nm": 49, "550 nm": 53, "633 nm": 55, "650 nm": 56}, "permittivity_at_633_nm": {"ε1": -5.1, "ε2": 12}, "interband_ε2": {"0.5 eV": 90, "0.75 eV": 50, "1 eV": 26, "1.25 eV": 20, "1.5 eV": 16, "2 eV": 11, "3 eV": 7.4, "5 eV": 3.5}, "plasmonic_quality_−ε1/ε2_at_633_nm": 0.44, "colour_CIELAB": {"L*": 78, "a*": 0, "b*": 4, "C*": 4}, "sunlight_absorbed_by_an_opaque_piece_percent": 40, "daylight_through_a_10_nm_film_percent": 37, "width_of_hyperbolic_range_eV": 0.0, "absorption_of_a_small_sphere_in_water_um2_per_um3": {"400 to 700 nm": 24, "700 to 1350 nm": 7.1}, "mean_interband_ε2_from_800_to_2500_nm": 37}, "ground_state": {"method": "r²SCAN", "program": "dft", "energy_above_hull_meV_per_atom": 2, "magnetic_order": "none"}, "notes_on_the_results": {"notes": ["The free electrons' plasma energy is 3.86 eV (4.5 along b, 4.0 at 42° from c and 2.9 at 13° from a). The plasmon is given for light polarised in the direction in which the crystal conducts best. That polarisation's ε₁ first rises through zero at 6.50 eV, but with an ε₂ of 2.2 that is too damped to count as a plasmon. With such a loss a zero counts only if its width is under a fifth of its energy, and this one's width is 3.38 eV. The lowest zero that is sharp, or has little loss, is the plasmon at 10.70 eV.", "Up to 8 eV, the mean ε₂ of the transitions between bands has a local peak of 90 at 0.5 eV. For light polarised in the direction in which the crystal conducts best, the ε₂ of the transitions between bands is already over 1 at 0.3 eV, the lowest energy that is looked at, so no onset is given. A clear window, in which it stays under 1 just above the plasmon, is looked for only where the plasmon lies under 5 eV.", "At 633 nm, by axis, ε is −11 + 14i along b, −8.1 + 12i at 47° from c and 3.5 + 9.6i at 18° from a. Depending on the polarisation, the reflectance runs from 36 to 67%, a contrast of 31 points.", "Between 0.5 and 5 eV, a small sphere of it in water absorbs with its most prominent peak at 4.80 eV, where its cross-section for each volume is 104 μm² per μm³ and ε is −2.1 + 3.1i for the polarisation that absorbs most. The sphere's plasmon needs ε₁ near −3.5 and a small ε₂.", "From 4.15 eV to 6.60 eV, ε₁ is negative for one polarisation and positive for another, and that is the widest of several such stretches. But to count as hyperbolic it has to be larger in size than ε₂ in both, and no such range is 0.05 eV wide. Within that stretch it comes nearest at 5.08 eV, where ε is −1.5 + 2.9i along b and 1.6 + 4.5i at 4° from a."]}, "run_times": {"this_property": ["r²SCAN single point with independent-particle optics (7 atoms, 450 k-points, 110 bands, k·p interpolation between the k-points): 1.9 min on 4 vCPUs (AMD EPYC)."]}}